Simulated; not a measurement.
{"formula": "Ru", "space_group": "P6_3/mmc", "property": "the elastic constants, and the bulk, shear and Young's moduli, in a hybrid", "method": {"name": "small strains in a hybrid, starting from the crystal as relaxed in PBE0", "program": "dft", "run_in": "PBE0", "as_run": ["The DFT code strained the relaxed crystal in PBE0. Its stresses are corrected for a coarse k-mesh by runs of r²SCAN. r²SCAN has next to no gap there, so that correction is rough. With unscreened exchange a metal's shear constants may be further off."], "in_general": "The crystal is strained slightly along each independent direction, in the hybrid that relaxed it and its own magnetic order. Each cell's atoms are relaxed on a coarse k-mesh, and r²SCAN's change of stress on a fine one corrects for that, except in a magnetic or correlated insulator, or where a strain nearly closes r²SCAN's gap. The moduli are Hill's means at 0 K. The DFT code relaxes the crystal and each strained cell's atoms, and gives the stresses. Our own scripts combine them and fit the constants.", "caveats": ["Those differ slightly, which adds to the error of any difference between the runs, and can by itself fail a check."]}, "caution": "Some of these results are doubtful; see the notes after them.", "structure": {"cell": {"a": 2.684, "c": 4.23}, "sites": [["Ru", "2c", "1/3", "2/3", 0.25]], "relaxed_in": "PBE0", "starting_structure": "a measured one from the Crystallography Open Database"}, "values": {"bulk_modulus_in_GPa": 370, "shear_modulus_in_GPa": 240, "Young's_modulus_in_GPa": 593}, "notes_on_the_results": {"notes": ["The DFT code strained the relaxed crystal in PBE0. Its stresses are corrected for a coarse k-mesh by runs of r²SCAN. r²SCAN has next to no gap there, so that correction is rough. With unscreened exchange a metal's shear constants may be further off.", "Elastic constants in GPa (atoms relaxed under strains of about 2%, x along a and y in the plane of a and b): C₁₁ = 682, C₁₂ = 201, C₁₃ = 203, C₃₃ = 760, C₄₄ = 229.", "A polycrystal, by Hill's mean: bulk modulus 370 GPa, shear modulus 240 GPa, Young's modulus 593 GPa, Poisson's ratio 0.23.", "With 2,560 k-points on the coarse mesh in place of 2,025, the bulk and shear moduli are 371 and 236 GPa, and single strains' stiffnesses move by up to 7%.", "Held at the hybrid's lattice and not its own, and with its atoms relaxed, r²SCAN gives a bulk modulus of 378 GPa and a shear modulus of 225 GPa."], "on_the_method": {"caveats": ["With 2,560 k-points on the coarse mesh in place of 2,025, the bulk and shear moduli are 371 and 236 GPa, and single strains' stiffnesses move by up to 7%."]}}, "run_times": {"this_calculation": ["r²SCAN relaxation in a fixed cell for the elastic constants, 5 runs (2 atoms, 17,100 k-points): from 5 s (1 step) to 57 s (3 steps) on 16 vCPUs (Intel Xeon), summing to 1.9 min.", "PBE0 relaxation in a fixed cell for the elastic constants, 4 runs (2 atoms, 2,025 k-points): from 32 s (1 step) to 4.1 min (3 steps) on 16 vCPUs, summing to 7.8 min.", "r²SCAN single point for the elastic constants, 8 runs (2 atoms): from 7 s (2,025 k-points) to 14 s (2,560 k-points) on 4 vCPUs (Intel Xeon), summing to 81 s.", "r²SCAN single point for the elastic constants, 2 runs (2 atoms, 17,100 k-points): 13 s each on 4 vCPUs (Intel Xeon).", "r²SCAN single point for the elastic constants, 2 runs (2 atoms, 17,100 k-points): 8 to 11 s each on 16 vCPUs (AMD EPYC).", "PBE0 single point for the elastic constants, 4 runs (2 atoms, 2,560 k-points): 43 s to 4.2 min each on 16 vCPUs (Intel Xeon), summing to 8.5 min.", "Together these used 5.1 vCPU-hours."]}}